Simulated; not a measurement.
{"formula": "ScGa7N8", "space_group": "Cm", "property": "Seebeck coefficient against doping and temperature", "of": {"carriers": "holes"}, "method": {"name": "Boltzmann equation at a constant relaxation time, on r²SCAN's bands with spin–orbit coupling", "program": "The DFT code and BoltzTraP2 26.3.1"}, "notes": ["BoltzTraP2 interpolated the bands from 214 k-points that symmetry leaves distinct, and misses further points near the edges by about 1 meV.", "Each mass is that of one parabolic band with as many holes and the same conductivity or Seebeck coefficient.", "The values without an axis are for grains of all orientations side by side. In so low a symmetry the axes are the conductivity's principal ones, which are found anew at each doping and temperature.", "While one sign of carrier conducts, the coefficient depends on how the relaxation time changes with energy, and not on its length. The second set of values has scattering in proportion to the density of states, which in doped crystals missed measurements by more, nearly always falling short, and sometimes had the wrong sign.", "Doping only moves the Fermi level in the static crystal's bands, which is crude at 10²¹ per cm³. Phonon drag and polarons are left out, and whether the crystal can be so doped or so heated isn't calculated.", "The remaining notes are on the crystal's structure and ground state.", "The gap in r²SCAN is typically 20 to 30% too narrow, by our tests."], "caution": "Some of these results are doubtful; see the notes after them.", "values": {"net_doping_per_cm3": [1e+18, 1e+19, 1e+20, 1e+21], "seebeck_coefficient_microvolt_per_K": {"300 K": [650, 453, 264, 113], "600 K": [760, 562, 366, 182], "900 K": [808, 609, 411, 218]}, "seebeck_coefficient_with_scattering_by_density_of_states_microvolt_per_K": {"300 K": [549, 353, 176, 55], "600 K": [674, 476, 282, 114], "900 K": [739, 540, 344, 159]}, "seebeck_coefficient_by_axis_microvolt_per_K": {"best conducting": {"300 K": [624, 428, 242, 112], "600 K": [752, 554, 360, 191], "900 K": [814, 615, 418, 224]}, "second": {"300 K": [660, 462, 271, 114], "600 K": [765, 567, 367, 187], "900 K": [813, 615, 417, 223]}, "third": {"300 K": [681, 483, 290, 114], "600 K": [766, 568, 371, 168], "900 K": [794, 596, 398, 204]}}, "conductivity_over_relaxation_time_1e18_per_ohm_m_s": {"300 K": [0.015, 0.15, 1.5, 13], "600 K": [0.013, 0.13, 1.3, 12], "900 K": [0.011, 0.11, 1.1, 10]}, "conductivity_over_relaxation_time_by_axis_1e18_per_ohm_m_s": {"best conducting": {"300 K": [0.02, 0.2, 1.8, 14], "600 K": [0.014, 0.14, 1.4, 13], "900 K": [0.012, 0.12, 1.2, 11]}, "second": {"300 K": [0.013, 0.13, 1.3, 13], "600 K": [0.012, 0.12, 1.2, 11], "900 K": [0.01, 0.1, 1.0, 9.7]}, "third": {"300 K": [0.012, 0.12, 1.2, 13], "600 K": [0.012, 0.12, 1.2, 11], "900 K": [0.0098, 0.098, 0.97, 8.8]}}, "fermi_level_below_the_valence_band_top_eV": {"300 K": [-0.12, -0.06, 0.0, 0.1], "600 K": [-0.32, -0.2, -0.08, 0.07], "900 K": [-0.54, -0.36, -0.18, 0.01]}, "conductivity_mass_in_electron_masses": {"300 K": [1.9, 1.9, 1.9, 2.1], "600 K": [2.2, 2.2, 2.2, 2.4], "900 K": [2.6, 2.6, 2.7, 2.8]}, "seebeck_mass_in_electron_masses": {"300 K": [3.4, 3.4, 3.5, 4.2], "600 K": [4.0, 4.0, 4.0, 4.1], "900 K": [3.8, 3.8, 3.8, 3.7]}, "highest_power_factor_over_relaxation_time_1e10_W_per_m_K2_s": {"300 K": 17, "600 K": 39, "900 K": 47}, "doping_at_that_power_factor_per_cm3": {"300 K": 1e+21, "600 K": 1e+21, "900 K": 1e+21}, "seebeck_coefficient_at_that_power_factor_microvolt_per_K": {"300 K": 113, "600 K": 182, "900 K": 218}, "gap_of_these_bands_eV": 2.57}, "structure": {"cell": {"a": 10.434, "b": 6.445, "c": 7.64, "beta": 133}, "sites": [["Sc", "2a", 0, 0, 0], ["Ga", "2a", 0.0884, 0, 0.6671], ["Ga", "2a", 0.504, 0, 0.0043], ["Ga", "2a", 0.5812, 0, 0.6645], ["Ga", "4b", 0.2518, 0.2526, 0.5012], ["Ga", "4b", 0.338, 0.248, 0.1709], ["N", "2a", 0.1984, 0, 0.9997], ["N", "2a", 0.2771, 0, 0.6679], ["N", "2a", 0.6937, 0, 0.0023], ["N", "2a", 0.7623, 0, 0.6538], ["N", "4b", 0.027, 0.2599, 0.1763], ["N", "4b", 0.4406, 0.2518, 0.5021]], "relaxed_in": "r²SCAN", "starting_structure": "an ordered model of a disordered alloy, made by putting other elements into a structure from the Materials Project or the Crystallography Open Database and relaxing it with the learned potential PET-OMat"}, "ground_state": {"method": "r²SCAN", "program": "dft", "energy_above_hull_meV_per_atom": 71, "magnetic_order": "none"}, "notes_on_the_results": {"notes": ["The bands have a gap of 2.57 eV, against a gap of 2.57 eV without spin–orbit coupling.", "Within 0.3 eV of their top, the valence bands have maxima at Γ (one valley, shared by 2 bands) and at Γ (one valley, 0.04 eV lower).", "The highest power factor is sought among the dopings of 10¹⁷ to 10²¹ per cm³ that give the coefficient the carriers' own sign, and leave the Fermi level within 0.5 eV of the gap. At 300, 600 and 900 K it is still rising at one of those limits."], "on_the_method": {"known_error": "In our only tests with gaps over 1 eV in r²SCAN, on three oxides and TiCoSb, whose gaps reach 2.2 eV, it fell short of all 14 measured coefficients, typically by a third."}}, "run_times": {"this_property": ["r²SCAN+SOC single point with band energies, 3 runs (16 atoms, 45 k-points): from 25 s (bands at 42 k-points) to 44 s (bands at 136 k-points) on 16 vCPUs (AMD EPYC), summing to 1.7 min.", "BoltzTraP2, band interpolation and Boltzmann transport (16 atoms, 18 bands, 214 irreducible k-points): 10 s on 4 vCPUs (AMD EPYC).", "BoltzTraP2, band interpolation and search for valleys (16 atoms, 18 bands, 214 irreducible k-points): 4 s on 4 vCPUs (AMD EPYC).", "Together these used 28 vCPU-minutes."]}}